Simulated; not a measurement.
{"formula": "Pr2Co2Al", "space_group": "C2/c", "property": "electric field gradients and quadrupole couplings", "method": {"name": "r²SCAN", "program": "our DFT code", "known_error": "In our tests on 74 crystals, none a known magnet or with a U, 83 quadrupole couplings lay typically 10% from the measured ones, but small ones can be far off, and in four salts with nearly degenerate d orbitals Fe's Mössbauer splittings were mostly 1.6 to 3 times too large."}, "notes": ["The gradients are for atoms at rest. Vzz is the tensor's principal value of largest size. A coupling is the size of eQVzz/h, for the isotope's tabulated quadrupole moment Q (Stone, IAEA, INDC(NDS)-0833, 2021).", "The gradients are those of the magnetic state, whose order, uneven filling of the orbitals or slight distortion can give a site a gradient or an asymmetry that the structure's symmetry forbids. Where it makes a site's atoms differ, the largest is given. An NQR line leaves out the hyperfine field of that order, which would split it.", "In our tests on five metals of lanthanides with 4f in the core, each relaxed in both codes, our DFT code's and VASP's gradients at atoms other than the lanthanide and Pt differed by up to a quarter, and small ones and their asymmetries by more.", "Any hyperfine field from the 4f moments of Pr is left out.", "The remaining notes are on the crystal's structure and ground state.", "A real form can lie above another if it is made at high pressure or temperature. DFT can also misrank two forms, as r²SCAN puts rutile above anatase, and hcp Co above bcc.", "Pr is calculated as trivalent, with its 4f electrons held in the core, so their moment and levels are left out. Its PAW file is pslibrary's, regenerated with an added f projector that was set by agreement with VASP.", "r²SCAN puts the magnetic metals Cr, Fe and Co too low in energy beside many of their compounds, so one that has been made can seem unstable, most of all where that element is among its competing phases.", "r²SCAN can give a metal moments that are too large, or that the real one lacks, and can choose the wrong order."], "caution": "Some of these results are doubtful; see the notes after them.", "structure": {"cell": {"a": 9.459, "b": 5.789, "c": 7.761, "beta": 103}, "sites": [["Pr", "8f", 0.1469, 0.1398, 0.1472], ["Co", "8f", 0.1478, 0.355, 0.5059], ["Al", "4e", 0, 0.6162, 0.25]], "relaxed_in": "r²SCAN", "starting_structure": "a measured one from the Crystallography Open Database"}, "values": {"sites": {"Pr": {"Vzz_1e21_V_per_m2": null}, "Co": {"Vzz_1e21_V_per_m2": 1.48, "asymmetry": 0.76, "isotope": "59Co", "quadrupole_coupling_size_MHz": 15.0, "highest_NQR_line_MHz": 3.02}, "Al": {"Vzz_1e21_V_per_m2": -1.36, "asymmetry": 0.42, "Vzz_axis": "at 16° to its shortest bond (to Co)", "isotope": "27Al", "quadrupole_coupling_size_MHz": 4.82, "highest_NQR_line_MHz": 1.4}}}, "ground_state": {"method": "r²SCAN", "program": "our DFT code", "energy_above_hull_meV_per_atom": 105, "magnetic_order_without_4f_moments": "antiferromagnetic"}, "notes_on_the_results": {"notes": ["In 10²¹ V/m², Vzz comes out as +13.0 (asymmetry 0.89) at Pr. That isn't given as a value, since the 4f electrons are frozen as a round shell, which leaves out their own gradient.", "By Löwdin's projections, Al's p orbital along the axis of Vzz holds 0.88 electrons, and the two across it 0.80 each on average. These counts move charge from anions to cations, so they compare only between sites with like neighbours, and to about 0.03 electron. In our tests an imbalance of under 0.2 electron followed the gradient poorly.", "At Co, a coarser mesh of k-points may change the gradient by up to a quarter, or by 0.04 × 10²¹ V/m² where it is small.", "Where the asymmetry is near 1, Vzz's sign and axis say little.", "The remaining notes are on the crystal's structure and ground state.", "Another structure of this formula, a measured one (COD 8104101) in space group Immm, lies 6 meV per atom below the crystal."]}, "run_times": {"this_property": ["Our DFT code, r²SCAN single point with electric field gradients, 2 runs (20 atoms, spin-polarised): 2.3 min (240 k-points) and 4.1 min (480 k-points) on 16 vCPUs (AMD EPYC).", "Our DFT code, r²SCAN single point (20 atoms, 250 k-points, spin-polarised): 2.5 min on 16 vCPUs (AMD EPYC).", "Together these used 2.4 vCPU-hours."]}}